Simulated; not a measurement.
{"formula": "CrOSe", "space_group": "C2/m", "property": "phonon spectrum", "method": {"name": "harmonic phonons by finite displacements in r²SCAN", "program": "The DFT code for the forces and phonopy 4.13 for the interpolation, with our own scripts for the force constants and sums", "known_error": "In our tests of r²SCAN on magnetic insulators, mostly with a U, the highest optical frequency at Γ, without any longitudinal shift, was typically 1% from the measured one and at worst 35% (17 crystals), and the entropy, which lacks the spins' part, up to 22% too low (4)."}, "notes": ["The force constants are from frozen waves at 6 distinct wavevectors, on a superlattice that is at least 6 Å across.", "The LO–TO splitting is from Born charges and ε∞ found by perturbation theory with PBEsol+U, on the crystal as relaxed in PBEsol+U, with a U of 2.8 eV on Cr, so the longitudinal modes and the highest frequency are less sure than the rest.", "The optical frequencies at Γ are without the shift of the longitudinal modes.", "On a superlattice under 10 Å across the displacements may be off by 5% or more, since it has few of the long waves on which they rest.", "The sums over the modes are given whether or not the crystal survives to each temperature, and leave out anharmonicity, thermal expansion and the spins' part.", "An instability between the calculated wavevectors could be missed, as could a weak one to a uniform strain.", "The Debye temperature is that of a Debye spectrum with the same mean frequency, and can lie far from the usual one, which rests on the sound waves.", "The dispersion's lines are in the reciprocal axes of the conventional cell, and run from Γ up to the wave that doubles the primitive cell. A point with * is interpolated, which is least sure for the lowest branches, and can make a real mode imaginary. At ζ = 0 the longitudinal modes have their shift for that direction. On a superlattice under 10 Å across, a low mode with * can be off by half or more, as one was in our test of HfVGe.", "Wavevectors q are in the reciprocal axes of the conventional cell.", "The remaining notes are on the crystal's structure and ground state.", "r²SCAN can choose the wrong magnetic order, or give one to a crystal that really has none."], "caution": "The crystal's structure or ground state is in some doubt; see the notes after the results.", "values": {"has_imaginary_modes": false, "highest_frequency_cm-1": 618, "optical_frequencies_at_gamma_cm-1": [108, 112, 152, 195, 235, 252, 254, 276, 306, 349, 395, 404, 469, 503, 572], "highest_longitudinal_frequency_at_gamma_cm-1": 580, "frequencies_at_zone_boundary_cm-1": {"q = (1, 0, 0)": [40, 66, 67, 101, 126, 137, 198, 204, 239, 255, 283, 312, 358, 392, 400, 504, 518, 573], "q = (1/2, 1/2, 0)": [66, 130, 136, 148, 154, 196, 202, 233, 246, 270, 280, 290, 392, 401, 416, 420, 535, 535], "q = (1, 0, 1/2)": [74, 85, 99, 103, 138, 230, 232, 243, 244, 278, 339, 341, 353, 361, 393, 407, 606, 618], "q = (0, 0, 1/2)": [85, 107, 110, 121, 123, 200, 229, 243, 247, 279, 333, 351, 352, 355, 403, 409, 603, 612], "q = (1/2, 1/2, 1/2)": [100, 111, 150, 156, 167, 240, 242, 250, 259, 272, 328, 337, 359, 365, 376, 378, 604, 605]}, "dispersion_cm-1": {"(ζ, 0, 0)": {"ζ = 0": [0, 0, 0, 108, 113, 152, 195, 235, 252, 254, 276, 306, 349, 395, 404, 502, 515, 572], "ζ = 1/4*": [15, 18, 36, 107, 107, 154, 196, 227, 250, 255, 277, 307, 350, 395, 403, 502, 515, 573], "ζ = 1/2*": [28, 35, 70, 96, 105, 157, 199, 213, 246, 256, 280, 309, 353, 394, 402, 503, 516, 573], "ζ = 3/4*": [37, 51, 81, 102, 104, 151, 202, 203, 241, 256, 282, 311, 357, 393, 401, 504, 518, 573], "ζ = 1": [40, 66, 67, 101, 126, 137, 198, 204, 239, 255, 283, 312, 358, 392, 400, 504, 518, 573]}, "(0, ζ, 0)": {"ζ = 0": [0, 0, 0, 108, 112, 152, 196, 235, 252, 254, 276, 306, 395, 404, 442, 469, 503, 572], "ζ = 1/4*": [56, 81, 120, 125, 145, 163, 212, 225, 244, 273, 274, 288, 389, 405, 432, 447, 511, 561], "ζ = 1/2*": [65, 131, 133, 148, 156, 197, 199, 236, 244, 270, 282, 288, 396, 397, 414, 421, 534, 536], "ζ = 3/4*": [65, 106, 115, 128, 145, 156, 205, 216, 245, 270, 282, 293, 386, 399, 413, 465, 513, 560], "ζ = 1": [40, 66, 67, 101, 126, 137, 198, 204, 239, 255, 283, 312, 358, 392, 400, 504, 518, 573]}, "(0, 0, ζ)": {"ζ = 0": [0, 0, 0, 108, 116, 152, 195, 235, 252, 254, 276, 306, 349, 395, 404, 469, 572, 580], "ζ = 1/8*": [34, 34, 63, 109, 141, 153, 198, 230, 252, 266, 281, 307, 348, 391, 401, 462, 576, 586], "ζ = 1/4*": [62, 68, 87, 109, 145, 196, 207, 233, 251, 272, 298, 320, 347, 379, 396, 445, 587, 598], "ζ = 3/8*": [79, 98, 102, 110, 136, 203, 220, 247, 248, 278, 317, 344, 347, 365, 397, 424, 598, 608], "ζ = 1/2": [85, 107, 110, 121, 123, 200, 229, 243, 247, 279, 333, 351, 352, 355, 403, 409, 603, 612]}}, "density_of_states": {"bin_width_cm-1": 40, "percent_of_modes": [0, 5, 10, 13, 3, 10, 15, 6, 7, 12, 5, 1, 1, 2, 5, 3]}, "mean_frequency_cm-1": 283, "mean_frequency_by_element_cm-1": {"Cr": 260, "O": 427, "Se": 162}, "debye_temperature_of_the_mean_frequency_K": 543, "widest_gap_cm-1": 0, "zero_point_energy_meV_per_atom": 52.6, "vibrational_free_energy_meV_per_atom": {"50 K": 52, "100 K": 50, "200 K": 39, "298 K": 19, "600 K": -81, "1000 K": -270}, "vibrational_entropy_J_per_K_mol_atoms": {"50 K": 1.6, "100 K": 6.0, "200 K": 15.5, "298 K": 23.3, "600 K": 39.1, "1000 K": 51.5}, "isochoric_heat_capacity_J_per_K_mol_atoms": {"50 K": 3.6, "100 K": 9.8, "200 K": 17.6, "298 K": 20.9, "600 K": 23.8, "1000 K": 24.5}, "isochoric_specific_heat_at_298_K_J_per_g_K": 0.427, "mean_on_site_force_constant_N_per_m": {"Cr": 235, "O": 186, "Se": 147}, "rms_displacement_along_one_axis_at_298_K_Å": {"Cr": 0.067, "O": 0.074, "Se": 0.084}, "rms_displacement_along_one_axis_at_0_K_Å": {"Cr": 0.039, "O": 0.053, "Se": 0.041}, "rms_displacement_by_axis_at_298_K_Å": {"Cr": {"a": 0.07, "b": 0.071, "c": 0.061}, "O": {"a": 0.078, "b": 0.08, "c": 0.063}, "Se": {"a": 0.074, "b": 0.079, "c": 0.099}}}, "structure": {"cell": {"a": 14.544, "b": 3.382, "c": 3.894, "beta": 102.95}, "sites": [["Cr", "4i", 0.1925, 0, 0.1993], ["O", "4i", 0.2216, 0, 0.7265], ["Se", "4i", 0.431, 0, 0.7735]], "relaxed_in": "r²SCAN", "starting_structure": "a calculated one from the Alexandria database"}, "ground_state": {"method": "r²SCAN", "program": "dft", "energy_above_hull_meV_per_atom": 190, "magnetic_order": "antiferromagnetic"}, "notes_on_the_results": {"notes": ["The zone's boundary is listed only where a wave doubles the cell. The softest mode there has 47% of its kinetic energy on Se, 42% on Cr and 11% on O, and moves the atoms mostly along b. Cr moves furthest.", "The spectrum has no gap wider than 6 cm⁻¹.", "The forces are those of its calculated antiferromagnetic order at 0 K.", "The remaining notes are on the crystal's structure and ground state.", "Without a U, the gap in r²SCAN of a compound with moments on an open d shell can be several times too narrow."]}, "run_times": {"this_property": ["r²SCAN single point, 13 runs (6 atoms, 256 k-points, spin-polarised): 26 to 30 s each on 4 vCPUs (AMD EPYC), summing to 6.1 min.", "r²SCAN single point, 36 runs (12 atoms, 128 k-points, spin-polarised): 15 to 41 s each on 16 vCPUs, summing to 13 min.", "PBEsol+U single point, 3 runs (6 atoms, spin-polarised): from 10 s (100 k-points) to 19 s (480 k-points) on 4 vCPUs (AMD EPYC), summing to 45 s.", "PBEsol+U relaxation (6 atoms, 200 k-points, spin-polarised, 7 steps): 27 s on 4 vCPUs (AMD EPYC).", "PBEsol+U single point with band energies (6 atoms, 392 k-points, bands at 340 k-points, spin-polarised): 18 s on 16 vCPUs (Intel Xeon).", "PBEsol+U single point with band energies, 2 runs (6 atoms, 392 k-points, spin-polarised): 20 s (bands at 26 k-points) and 21 s (bands at 47 k-points) on 4 vCPUs (AMD EPYC).", "PBEsol+U DFPT permittivity and Born charges with their ground state (6 atoms, 243 k-points, further k-points of its own for the field's response, spin-polarised): 66 s on 16 vCPUs (Intel Xeon).", "phonopy, phonon spectrum and thermal properties from given force constants (6 atoms): 2 s on 4 vCPUs (AMD EPYC).", "phonopy, phonon density of states from given force constants (6 atoms): 2 s on 4 vCPUs (AMD EPYC).", "phonopy, phonon dispersion from given force constants (6 atoms): 2 s on 4 vCPUs (AMD EPYC).", "Together these used 4.3 vCPU-hours."]}}